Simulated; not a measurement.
{"formula": "C16H12O5S", "space_group": "P-1", "property": "spin–orbit splittings at the band edges", "method": {"name": "r²SCAN with spin–orbit coupling", "program": "dft", "known_error": "In our tests on 11 semiconductors with no atom heavier than tellurium, r²SCAN's split-off energies were typically 5% under the measured ones (in Carrier and Wei, arXiv:cond-mat/0403409), while its gaps are usually too narrow, and its spin splittings have had only one test against measurement (Sakano et al., arXiv:1205.3005)."}, "notes": ["The bands, and so the gap, were made self-consistent with spin–orbit coupling, with no atom moved.", "The crystal has an inversion, which with time reversal keeps every level twofold, so no band's spins are split.", "Coordinates of k are in the reciprocal axes of the conventional cell.", "The remaining notes are on the crystal's structure and ground state.", "In a crystal of molecules, the gap in r²SCAN+rVV10 was typically 35 to 45% narrower than by G₀W₀ in our tests."], "values": {"r²SCAN_gap_without_the_coupling_eV": 2.75, "r²SCAN_gap_with_the_coupling_eV": 2.75, "valence_top_at": "zone-boundary point k = (0, 0.5, −0.5)", "conduction_bottom_at": "zone-boundary point k = (0.5, 0.5, 0.5)", "valence_spin_splitting_meV": 0, "valence_spin_splitting_coefficient_α_eV_Å": 0, "conduction_spin_splitting_meV": 0, "conduction_spin_splitting_coefficient_α_eV_Å": 0}, "structure": {"cell": {"a": 7.303, "b": 8.649, "c": 11.125, "alpha": 88.65, "beta": 72.21, "gamma": 80.06}, "sites": [["C", "2i", 0.025, 0.1551, 0.3681], ["C", "2i", 0.0472, 0.0203, 0.8145], ["C", "2i", 0.1277, 0.0361, 0.1568], ["C", "2i", 0.1479, 0.9041, 0.604], ["C", "2i", 0.15, 0.5909, 0.3121], ["C", "2i", 0.1605, 0.1253, 0.2486], ["C", "2i", 0.1852, 0.9892, 0.6958], ["C", "2i", 0.2123, 0.5233, 0.1824], ["C", "2i", 0.215, 0.5881, 0.8652], ["C", "2i", 0.2334, 0.5322, 0.9802], ["C", "2i", 0.307, 0.3785, 0.1302], ["C", "2i", 0.2967, 0.478, 0.7677], ["C", "2i", 0.3235, 0.3808, 0.9981], ["C", "2i", 0.3919, 0.3274, 0.7829], ["C", "2i", 0.3847, 0.343, 0.5848], ["C", "2i", 0.4086, 0.2723, 0.8963], ["H", "2i", 0.0164, 0.5508, 0.3687], ["H", "2i", 0.0561, 0.2232, 0.4377], ["H", "2i", 0.0765, 0.0889, 0.8847], ["H", "2i", 0.1476, 0.7067, 0.8534], ["H", "2i", 0.1222, 0.7188, 0.31], ["H", "2i", 0.2617, 0.5528, 0.3578], ["H", "2i", 0.2365, 0.0115, 0.0649], ["H", "2i", 0.2533, 0.883, 0.5107], ["H", "2i", 0.3228, 0.0306, 0.6758], ["H", "2i", 0.2629, 0.2903, 0.5761], ["H", "2i", 0.4825, 0.1553, 0.9057], ["H", "2i", 0.5079, 0.6494, 0.5065], ["O", "2i", 0.1674, 0.6178, 0.092], ["O", "2i", 0.3105, 0.4972, 0.6429], ["O", "2i", 0.3951, 0.2626, 0.3268], ["O", "2i", 0.4738, 0.2516, 0.667], ["O", "2i", 0.4711, 0.8888, 0.8789], ["S", "2i", 0.3711, 0.214, 0.21]], "relaxed_in": "r²SCAN+rVV10", "starting_structure": "a measured one from the Crystallography Open Database"}, "ground_state": {"method": "r²SCAN+rVV10", "program": "dft", "energy_above_hull_meV_per_atom": 279, "magnetic_order": "none"}, "notes_on_the_results": {"notes": ["Without the coupling, neither edge is a threefold level that lies clear of the other bands, so no split-off energy is given."]}, "run_times": {"this_property": ["r²SCAN single point, 2 runs (68 atoms): 6 s (18 k-points) and 22 s (60 k-points) on 16 vCPUs (AMD EPYC).", "r²SCAN single point with band energies, 3 runs (68 atoms, 18 k-points): from 17 s (bands at 45 k-points) to 31 s (bands at 69 k-points) on 16 vCPUs (AMD EPYC), summing to 76 s.", "r²SCAN+SOC single point with band energies (68 atoms, 18 k-points, with a search for the band edges over many further k-points): 35 s on 16 vCPUs (AMD EPYC).", "Together these used 37 vCPU-minutes."]}}